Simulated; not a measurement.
{"formula": "NH6AsO4", "space_group": "I-42d", "property": "relaxed structure and ground state", "method": {"name": "vdW-DF2", "program": "VASP 6.6.1", "in_general": "The crystal is relaxed with density functional theory in VASP, a plane-wave PAW code, using vdW-DF2, a nonlocal van der Waals functional, with spin. DFT starts from a learned potential's guess (PET-MAD or PET-OMat) where that lies near the starting structure, and from the starting structure too where the guess goes far. A few collinear magnetic orders are tried wherever a moment survives, and the relaxation keeps the starting symmetry unless such an order lowers it. All this is at 0 K, for perfectly ordered crystals, without zero-point energy, spin–orbit coupling or a Hubbard U. VASP gives the energies, forces and stresses, and our own optimiser moves the atoms and the cell, with the stress corrected for the finite cutoff.", "caveats": ["In the real crystal, the H of each of the shortest hydrogen bonds lies in one of two places at random. Here it lies midway between them."]}, "values": {"volume_Å3_per_atom": 9.94, "density_g_per_cm3": 2.21, "formation_energy_eV_per_atom": -0.794, "band_gap_eV": 3.65, "least_direct_gap_eV": 3.72, "magnetic_order": "none"}, "structure": {"cell": {"a": 7.774, "c": 7.895}, "sites": [["N", "4a", 0, 0, 0], ["H", "8d", 0.345, 0.25, 0.125], ["H", "16e", 0.0184, 0.6081, 0.3241], ["As", "4b", 0, 0, 0.5], ["O", "16e", 0.0926, 0.6607, 0.8746]], "relaxed_in": "vdW-DF2", "starting_structure": "a calculated one from the Materials Project", "before_relaxation": {"space_group": "I-42d", "cell": {"a": 7.633, "c": 8.01}, "sites": [["N", "4a", 0, 0, 0], ["H", "8d", 0.3428, 0.25, 0.125], ["H", "16e", 0.0155, 0.6114, 0.323], ["As", "4b", 0, 0, 0.5], ["O", "16e", 0.0913, 0.6644, 0.8693]]}}, "notes_on_the_results": {"notes": ["Relaxed NH₆AsO₄: space group I-42d, 24 atoms in the primitive cell, 9.94 Å³ per atom, 2.21 g/cm³", "Neighbours: N has 4 H at 1.03 Å. H1 has 2 O at 1.22 Å (176° apart). H2 has 1 N at 1.03 Å, and faces 1 O at 1.93 Å (N–H···O 156°). As has 4 O at 1.75 Å [AsO₄ tetrahedron]. O has 1 H at 1.22 Å and 1 As at 1.75 Å.", "Formation energy: −0.794 eV per atom, from N₂ molecules, H₂ molecules, grey As (space group R-3m) and O₂ molecules.", "Magnetism: no moments survive from a start with parallel spins.", "Band gap (vdW-DF2): 3.65 eV, indirect, from a point near k = (0.42, 0.42, 0) to Γ. The least direct gap is 3.72 eV, at Γ. Here k is in the reciprocal axes of the conventional cell."]}, "run_times": {"this_calculation": ["VASP, vdW-DF2 single point (24 atoms, 3×3×3 k-mesh, spin-polarised, light settings): 40 s on 32 vCPUs (AMD EPYC).", "The learned potential PET-OMat, finite-difference Hessian to precondition DFT's relaxation, 2 runs (24 atoms): 12 to 15 s each on 4 vCPUs (Intel Xeon).", "VASP, vdW-DF2 relaxation, 2 runs (24 atoms): 1.9 min (3×3×3 k-mesh, 5 steps) and 3.0 min (5×5×5 k-mesh, 4 steps) on 32 vCPUs.", "VASP, vdW-DF2 single point with band energies (24 atoms, 45 k-points, bands at 58 k-points): 2.2 min on 32 vCPUs (AMD EPYC).", "Together these used 4.2 vCPU-hours."]}}